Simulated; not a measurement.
{"formula": "Ti3In", "space_group": "P6_3/mmc", "property": "surface energy and work function", "of": {"face": "(1 0 -1 0)", "termination": "TiIn, with 2 Ti at 0.85 Å beneath it as cut"}, "method": {"name": "r²SCAN on a slab", "program": "dft", "known_error": "In our r²SCAN tests, work functions were 0.2 eV too low on average and up to 0.7 (37 faces of 16 crystals), and five elements' mean surface energies within 21% of measurement; compounds' are untested."}, "notes": ["The surface stress is rough: in our test on one face of a metal, it went from 0.8 to 1.9 N/m with the mesh and the thickness.", "The cut breaks 28.4 Ti–In (2.94 to 2.95 Å) and 14.2 Ti–Ti (2.97 Å) bonds per nm², for the two new faces together.", "The slab is bare and stoichiometric. A learned potential (PET-OMat) chose its cut and starting positions, from which r²SCAN relaxed it. A reconstruction may have been missed, and no other thickness was tried.", "The remaining notes are on the crystal's structure and ground state.", "A real form can lie above another if it is made at high pressure or temperature. DFT can also misrank two forms, as r²SCAN puts rutile above anatase, and hcp Co above bcc."], "caution": "The crystal's structure or ground state is in some doubt; see the notes after the results.", "values": {"surface_energy_J_per_m2": 1.8, "work_function_eV": 4.22, "tensile_surface_stress_averaged_over_directions_N_per_m": 2.1, "outer_atoms_move_out_from_slab_middle_A": {"Ti": -0.05, "In": 0.06}}, "structure": {"cell": {"a": 5.9, "c": 4.771}, "sites": [["Ti", "6h", 0.8345, 0.669, 0.25], ["In", "2c", "1/3", "2/3", 0.25]], "relaxed_in": "r²SCAN", "starting_structure": "a calculated one from the Materials Project", "slab": {"atoms": 24, "thickness_A": 15.3, "surface_cell": {"a": 4.77, "b": 5.9, "gamma": 90.0}}}, "ground_state": {"method": "r²SCAN", "program": "dft", "energy_above_hull_meV_per_atom": 20, "magnetic_order": "none"}, "notes_on_the_results": {"notes": ["The remaining notes are on the crystal's structure and ground state.", "The crystal lies 20 meV per atom above another structure of this formula, one from the Materials Project in space group I4/mmm."]}, "run_times": {"this_property": ["The learned potential PET-OMat, screening and relaxations of candidate slabs, 3 runs (at most 112 atoms): from 35 s (1 face) to 2.2 min (12 faces) on 16 vCPUs, summing to 3.5 min.", "r²SCAN relaxation in a fixed cell, 4 runs (24 atoms, cell with vacuum): from 29 s (49 k-points, 5 steps) to 81 s (56 k-points, 6 steps) on 16 vCPUs (AMD EPYC), summing to 4.1 min.", "r²SCAN single point, 4 runs (24 atoms, cell with vacuum): from 10 s to 26 s (both of those: 100 k-points) on 16 vCPUs (AMD EPYC), summing to 82 s.", "r²SCAN single point, 3 runs (8 atoms): from 30 s (1,400 k-points) to 2.3 min (1,900 k-points) on 4 vCPUs (AMD EPYC), summing to 4.9 min.", "Together these used 2.7 vCPU-hours.", "These runs were for 4 cuts of its faces together."]}}